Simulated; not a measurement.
{"formula": "Sr2CrOsO6", "space_group": "R-3", "property": "magnetic ground state among collinear orders", "method": {"name": "r²SCAN+U (U = 1 eV on Cr)", "program": "dft", "known_error": "On oxides and halides with a U in our tests, it told rightly whether a magnet has a net moment or is an antiferromagnet in 158 of 184, missed measured ordered moments by 0.3 μB on average, and gave an order to 10 of 11 that really have none. Its competing phases and elements may have used one too. Put on one zero, their energies agreed within 0.13 meV per atom in nine of ten, but about one magnetic run in fifty ended in another state."}, "notes": ["The moments are spins alone, and a site's is that within a sphere whose radius is about 0.4 of its atom's shortest bond. That holds only a third to three quarters of a 4d or 5d ion's spin.", "The values with spin–orbit coupling rest on a further run, with no atom moved and the spins started along c. All the others leave it out.", "With spin–orbit coupling a gap in r²SCAN+U is usually too narrow, so it needn't be nearer the real one than the gap without.", "The magnetic orders were compared without spin–orbit coupling, which is strong on Os, and can change which is lowest."], "caution": "Some of these results are doubtful; see the notes after them.", "structure": {"cell": {"a": 5.535, "c": 13.459}, "sites": [["Sr", "6c", 0, 0, 0.2499], ["Cr", "3a", 0, 0, 0], ["Os", "3b", 0, 0, 0.5], ["O", "18f", 0.001, 0.4666, 0.2498]], "relaxed_in": "r²SCAN+U (U = 1 eV on Cr)", "starting_structure": "a calculated one from the Materials Project"}, "values": {"magnetic_order": "ferrimagnetic", "kind_of_order_is_decided_in_this_method": true, "net_moment_μB_per_formula_unit": 0.0, "site_moments_μB": {"Cr": 2.28, "Os": -1.28, "O": -0.11}, "with_spin_orbit": {"sizes_of_spin_moments_μB": {"Cr": 2.28, "Os": 1.23}, "net_spin_moment_μB_per_formula_unit": 0.1}, "without_it_on_the_same_k_points": {"sizes_of_spin_moments_μB": {"Cr": 2.28, "Os": 1.28}, "net_spin_moment_μB_per_formula_unit": 0.0}, "list_of_orders": [{"order": "the ground state's order (spins opposed in all of the Cr–Os pairs at 3.92 Å, none of the Cr–Cr pairs at 5.52 Å and none of the Os–Os pairs at 5.52 Å)", "energy_meV_per_magnetic_atom": -206}, {"order": "spins opposed in 2/3 of the Cr–Os pairs at 3.92 Å, 2/3 of the Cr–Cr pairs at 5.52 Å and 2/3 of the Os–Os pairs at 5.52 Å", "energy_meV_per_magnetic_atom": -162}, {"order": "spins opposed in half of the Cr–Os pairs at 3.92 Å, all of the Cr–Cr pairs at 5.52 Å and all of the Os–Os pairs at 5.52 Å", "energy_meV_per_magnetic_atom": -130}, {"order": "parallel spins", "energy_meV_per_magnetic_atom": 0}]}, "measured": ["The measured magnetic order is ferrimagnetic, at 5 K, by neutron diffraction, on a powder (Morrow et al., arXiv:1509.00901, 2015).", "The measured ordered moment of its Cr atoms is 2.03 ± 0.3 μB, at 2 K, by neutron diffraction, on a powder (Krockenberger et al., arXiv:0705.0336, 2007).", "The measured ordered moment of its Os atoms is 0.73 ± 0.3 μB, at 2 K, by neutron diffraction, on a powder (Krockenberger et al., arXiv:0705.0336, 2007).", "A real order can be non-collinear, or repeat over a longer distance than any of the few arrangements that are calculated.", "An ordered moment that is measured by neutrons includes the orbital part, and in an antiferromagnet is lowered by zero-point fluctuations of the spins, while a calculated one is the spin within a sphere.", "Measured: ordered moment 2.03 μB (for Cr, 2 K, neutron powder diffraction).", "Measured: ordered moment 0.73 μB (for Os, 2 K, neutron powder diffraction).", "Measured: saturation moment per atom 0.022 μB (polycrystal, 4.5 K, vibrating-sample magnetometry up to 35 T)."], "ground_state": {"method": "r²SCAN+U", "program": "dft", "energy_above_hull_meV_per_atom": 0}, "notes_on_the_results": {"notes": ["By their coarse meshes of k-points, the list's energies can be several meV off.", "Spins are opposed in all of the Cr–Os pairs at 3.90 Å and in none of the Cr–Cr pairs at 5.51 Å. The pairs that O bridges at over 140° are Cr–O–Os at 3.90 Å (169°), all opposed.", "This is the lowest state found from eight collinear starts. The list's distances and energies, per Cr or Os atom, are from rougher runs with fewer k-points, on the structure relaxed from parallel spins. With the two compared states relaxed and with the full k-points, this state lies 230 meV per Cr or Os atom below parallel spins. The list leaves out further states, from −128 up.", "The crystal has moments on Os, which has no U, and in our tests on such compounds the gap in r²SCAN+U was typically a third of HSE06's."]}}